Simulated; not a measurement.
{"property": "core-level binding energies and their shifts (XPS)", "surface": "bare diamond(100), with symmetric dimers (2×1)", "species": "SiCl4 (silicon tetrachloride), after a reaction on the surface. It is split into Cl3Si (bonded to the surface's C) and Cl (bonded to the surface's C). Within the adsorbate 1 Si–Cl bond opened.", "structure_from": "r²SCAN+rVV10 in our DFT code relaxed it, after a search with a learned potential. That search was for the whole adsorbate and met this product on the way, so other products may lie lower, and the barrier to it wasn't calculated. In that functional it lies at -2.04 eV from the clean slab and the free adsorbate.", "series": ["Core levels of the products of the adsorption of the chlorosilanes on bare diamond(100), with symmetric dimers (2×1), changing the number of Cl", "Core levels of the products of the adsorption of the compounds MCl4 on bare diamond(100), with symmetric dimers (2×1), changing the central atom M", "Core levels of the products of the adsorption of SiCl4 on the bare (100) faces of group IV, changing the crystal"], "slab": "The slab was cut from the bulk crystal, with 8 atomic layers and a back of H-ended dimers. The lowest 3 layers and their H are held. Here its cell has 128 C, 16 H, Si and 4 Cl in all, on 1.01 nm², which makes 0.99 of the added species per nm².", "definition": "A binding energy is the energy that takes one electron out of that atom's core shell, with the other electrons relaxed and the nuclei held, as in the main line of an X-ray photoelectron spectrum (XPS). It counts from the clean face's vacuum level, with the substrate's own lines held where they are on the clean face, as spectra are aligned in practice. A measured spectrum counts from the sample's Fermi level, and so lies several eV lower, so it's the distances between the lines here, the substrate's included, that compare with one. A shift is this line less the other, so that a positive one is a higher binding energy. Its initial-state part is the change in the depth of the shell's Kohn–Sham level without a hole, and its final-state part is the rest, which is negative where the hole is better screened. Satellites, multiplets and vibrations are left out.", "method": "Plane-wave PAW DFT in VASP 6.6.1, in r²SCAN, HSE06 and PBEsol, all on that one structure, with a cutoff of 450 eV, real-space projectors, Gaussian smearing of 0.05 eV, a shifted 2×2 mesh, and the Coulomb kernel cut off across the vacuum. The PAW files are C, H, Si_GW and Cl_GW. Each energy is the difference of two self-consistent total energies, with and without the hole (ΔSCF). The hole is spherical and has no spin, and the rest of the core is frozen. The runs have no spin. The electron leaves the slab. Our own classical correction turns the thin slab, with a hole in every cell, into a thick solid with one hole. It treats the hole as a charge in a layered dielectric (after Komsa and Pasquarello, Phys. Rev. Lett. 110, 095505, 2013), whose permittivity is the slab's own answer to a field in r²SCAN. With a hole the bands' fillings are held, with few or no empty bands, so VASP's warnings of too few bands and of their order are expected. The energy is minimised until a step gains under 3 meV, or for at most 16 steps (twice, if those still gain over 30), in PBEsol from the ground state's orbitals, and then in each other functional from the last one's. That aims at the state which grows out of the ground state, though where the hole pulls an empty level down, electrons can drift into it. HSE06 took one point of that mesh, plus r²SCAN's change from there to the whole mesh. Charges are Bader's, from critic2, and count the hole's own. They're only a rough guide to a shift, since a hole makes its atom's basin swell, and the border between two atoms of one element moves easily. So a species' gain of Bader electrons overstates what the hole draws from the slab, most of all where its atom is bonded to the surface. A bond here is a distance within about 0.4 Å of the sum of two covalent radii.", "scale": "The calculation gives only differences, so each functional is made to match one measured line of each element, which no shift depends on: Si 2p3/2 at 107.1 eV in SiH4 gas (our estimate from the 107.3 eV that Ozaki et al., 2016 give for Si 2p, which we take for the doublet's centre); Cl 2p3/2 at 207.39 eV in HCl gas (as given by Beach, 1985); C 1s at 290.84 eV in CH4 gas (as given by Wang and Chong, 2025).", "known_errors": "Our lab check was on bare and ended faces of Si, Ge, diamond and SiC, small organic molecules on Si and Ge, and bare III–V faces. r²SCAN missed 31 measured shifts between two lines of one element in one sample by 0.12 eV on average, or 25% of their mean size (HSE06 by 0.12 eV and PBEsol by 0.14 eV), and by 0.6 at most, and had the right sign in 24 of the 25 of 0.2 eV or more. It missed 6 distances between lines of unlike elements by 0.17 eV on average, or 0.06% (HSE06 by 0.16 eV and PBEsol by 0.24 eV), and by 0.3 at most. In a change of those from one species or surface to another it missed by 0.23 eV, or 25% of the changes' mean size. That met our own marks. It had no case like this one, with such a species on this sort of substrate, so these values' errors may be larger. On the molecules by which we chose the PAW files, r²SCAN's shifts differed on average from those of all-electron PySCF, whose whole core relaxes, by 0.18 eV for Si (7%; 6 molecules; 0.11 eV in the final-state part alone), 0.09 eV for Cl (3%; 7 molecules; 0.03 eV in the final-state part alone) and 0.05 eV for C (1%; 10 molecules; 0.03 eV in the final-state part alone). In tests on a few insulators and semiconductors, a line moved by 0.03 eV on average and 0.16 at most with the holes twice as far apart, at the same coverage (21 holes, in PBEsol); by 0.03 eV on average and 0.10 at most with a thicker slab (9 holes, in PBEsol); by 0.01 eV on average and 0.08 at most with a finer k-mesh (15 holes, in PBEsol); by 0.03 eV on average and 0.13 at most with a cutoff of 600 eV and exact projectors (9 holes, in r²SCAN). No shift of a surface species from a free molecule was checked against measurements, and such a one also has the error of the face's vacuum level. The lines are for this coverage, and include the field of the species in the other cells. In three PBEsol tests outside metals, a quarter of the coverage moved a line by 0.14 to 0.37 eV, or 14 to 27% of the species' change to the vacuum level. A line also depends on its structure: bonds 0.02 Å shorter moved one molecule's Hf 4f by 0.22 eV.", "substrate": {"about": "Its own lines are of a hole on one atom near the clean slab's middle, which is only 3 Å under its outermost atoms, moved by their initial-state shifts to the mean of that element's atoms there.", "binding_energy_eV": {"C 1s": {"r²SCAN": 290.95, "HSE06": 291.0, "PBEsol": 291.06}}, "standard_deviation_of_those_atoms'_levels_in_r²SCAN_eV": {"C": 0.3}, "electronic_permittivity_in_the_slab's_middle_in_r²SCAN": 6.2, "change_of_the_vacuum_level_from_the_clean_face's_in_r²SCAN_eV": -0.03}, "lines": [{"line": "Si 2p3/2", "atom": "Si1", "which_is": "Si in Cl3Si, bonded to 3 Cl, and to C of the surface", "atoms_like_it_with_itself": 1, "bond_lengths_ang": {"Cl": [2.03, 2.04, 2.04], "surface C": [1.95]}, "height_over_the_clean_face's_outermost_heavy_atom_ang": 2.0, "binding_energy_eV": {"r²SCAN": 108.39, "HSE06": 108.47, "PBEsol": 108.23}, "shifts": [{"from": "free SiCl4's Si bonded to 4 Cl", "eV": {"r²SCAN": -1.81, "HSE06": -1.81, "PBEsol": -1.75}, "initial-state_part_in_r²SCAN_eV": -0.22, "final-state_part_in_r²SCAN_eV": -1.59}], "in_r²SCAN": {"bader_charge_without_and_with_the_hole_e": [2.81, 2.01], "species'_gain_of_bader_electrons_with_the_hole": 0.76, "correction_for_the_hole's_images_already_included_eV": 2.94}}, {"line": "Cl 2p3/2", "atom": "Cl2", "which_is": "Cl, bonded to C of the surface", "atoms_like_it_with_itself": 1, "bond_lengths_ang": {"surface C": [1.78]}, "height_over_the_clean_face's_outermost_heavy_atom_ang": 1.6, "binding_energy_eV": {"r²SCAN": 205.04, "HSE06": 205.07, "PBEsol": 205.09}, "shifts": [{"from": "free SiCl4's Cl bonded to Si", "eV": {"r²SCAN": -1.67, "HSE06": -1.65, "PBEsol": -1.61}, "initial-state_part_in_r²SCAN_eV": 0.14, "final-state_part_in_r²SCAN_eV": -1.81}], "in_r²SCAN": {"bader_charge_without_and_with_the_hole_e": [-0.23, 0.24], "species'_gain_of_bader_electrons_with_the_hole": 0.45, "correction_for_the_hole's_images_already_included_eV": 2.74}}, {"line": "Cl 2p3/2", "atom": "Cl3", "which_is": "Cl in Cl3Si, bonded to Si", "atoms_like_it_with_itself": 3, "bond_lengths_ang": {"Si": [2.04]}, "height_over_the_clean_face's_outermost_heavy_atom_ang": 2.3, "binding_energy_eV": {"r²SCAN": 205.26, "HSE06": 205.23, "PBEsol": 205.25}, "shifts": [{"from": "free SiCl4's Cl bonded to Si", "eV": {"r²SCAN": -1.46, "HSE06": -1.49, "PBEsol": -1.45}, "initial-state_part_in_r²SCAN_eV": 0.13, "final-state_part_in_r²SCAN_eV": -1.59}], "in_r²SCAN": {"bader_charge_without_and_with_the_hole_e": [-0.72, 0.0], "species'_gain_of_bader_electrons_with_the_hole": 0.21, "range_of_the_like_atoms'_initial-state_shifts_from_this_one_eV": [-0.21, 0.0], "correction_for_the_hole's_images_already_included_eV": 2.96}}, {"line": "C 1s", "atom": "C4", "which_is": "surface C bonded to 3 C, and to Si of the species", "atoms_like_it_with_itself": 1, "bond_lengths_ang": {"C": [1.56, 1.56, 1.66], "species Si": [1.95]}, "height_over_the_clean_face's_outermost_heavy_atom_ang": 0.2, "binding_energy_eV": {"r²SCAN": 290.75, "HSE06": 290.89, "PBEsol": 290.88}, "shifts": [{"from": "the substrate's own line", "eV": {"r²SCAN": -0.2, "HSE06": -0.11, "PBEsol": -0.19}, "initial-state_part_in_r²SCAN_eV": 0.12, "final-state_part_in_r²SCAN_eV": -0.32}], "in_r²SCAN": {"bader_charge_without_and_with_the_hole_e": [-0.62, -1.17], "correction_for_the_hole's_images_already_included_eV": 2.67}}, {"line": "C 1s", "atom": "C5", "which_is": "surface C bonded to 3 C, and to Cl of the species", "atoms_like_it_with_itself": 1, "bond_lengths_ang": {"C": [1.52, 1.52, 1.66], "species Cl": [1.78]}, "height_over_the_clean_face's_outermost_heavy_atom_ang": 0.1, "binding_energy_eV": {"r²SCAN": 291.96, "HSE06": 292.09, "PBEsol": 292.02}, "shifts": [{"from": "the substrate's own line", "eV": {"r²SCAN": 1.01, "HSE06": 1.09, "PBEsol": 0.96}, "initial-state_part_in_r²SCAN_eV": 1.17, "final-state_part_in_r²SCAN_eV": -0.16}], "in_r²SCAN": {"bader_charge_without_and_with_the_hole_e": [0.14, -0.73], "correction_for_the_hole's_images_already_included_eV": 2.63}}], "agreement_of_the_functionals": {"shifts_whose_sign_they_agree_on": 5, "shifts_whose_sign_they_disagree_on": 0, "their_mean_span": "0.07 eV, or 6% of the shifts' mean size"}, "clean_face's_top_atoms'_binding_energies_in_r²SCAN_eV": ["C bonded to 3 C, 0.0 Å deep: 289.79", "C bonded to 4 C, 0.7 Å deep: 290.90", "C bonded to 4 C, 1.7 Å deep: 290.50", "C bonded to 4 C, 1.5 Å deep: 291.21"], "structure": {"about": "In Å, with z along the outward normal. The atoms with lines are numbered, and the rest of the species and the slab's nearest atoms follow.", "cell_ang": [[10.062, 0.0, 0.0], [0.0, 10.062, 0.0], [0.0, 0.0, 21.0]], "atoms": ["Si1 0.00 0.00 0.00", "Cl2 0.00 -3.39 -0.44", "Cl3 -1.67 1.14 0.25", "C4 0.00 -0.74 -1.80", "C5 0.00 -2.40 -1.92", "Cl 0.00 -1.17 1.66", "Cl 1.67 1.14 0.25", "C -1.24 -2.71 -2.74", "C 1.25 -2.71 -2.74", "C -1.24 -0.38 -2.67", "C 1.24 -0.38 -2.67", "C -1.22 -1.52 -3.74", "C 1.22 -1.52 -3.74", "C 2.51 -0.87 -2.04", "C 2.51 -2.25 -2.04", "C -2.51 -0.87 -2.04", "C -2.51 -2.25 -2.04", "C -1.26 -4.07 -3.52", "C 1.26 -4.07 -3.52", "C -1.25 0.96 -3.50", "C 1.26 0.96 -3.50", "C 0.00 -1.52 -4.60", "C 0.00 -5.89 -2.05", "C 2.51 2.81 -2.06", "C -2.51 2.81 -2.06", "C 0.00 -4.07 -4.46", "C 0.00 0.96 -4.44", "C -1.26 2.33 -2.73", "C 1.26 2.33 -2.73", "C -1.26 -5.41 -2.71", "C 1.26 -5.41 -2.71"]}, "run_times": ["the ground state of a slab in VASP, in PBEsol and then r²SCAN, with its answer to a field (149 atoms): 643 s on 16 vCPUs (Intel Xeon).", "the ground state of a slab in VASP, in PBEsol and then r²SCAN and then HSE06 (149 atoms): 2,232 s on 16 vCPUs (Intel Xeon).", "a core hole of a slab in VASP, in PBEsol and then r²SCAN, 5 runs (149 atoms): 256 to 399 s each on 16 vCPUs (AMD EPYC, Intel Xeon).", "a core hole of a slab in VASP, in PBEsol and then r²SCAN and then HSE06, 5 runs (149 atoms): 516 to 1,086 s each on 16 vCPUs (AMD EPYC, Intel Xeon)."]}